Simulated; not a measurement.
{"formula": "CrTa2Te6", "space_group": "P-1", "property": "band gap", "method": {"name": "HSE06, without phonons or spin–orbit coupling", "program": "dft", "known_error": "In our tests HSE06 left no gap in two magnets that are measured to have one of about 1 eV or more."}, "notes": ["The calculation keeps the crystal's symmetry, so it could miss a gap that needs orbitals or charges to order, or atoms to pair.", "Spin–orbit coupling, which is left out, can open a gap in a partly filled 4d or 5d shell.", "The remaining notes are on the crystal's structure and ground state.", "r²SCAN+rVV10 can give a metal moments that are too large, or that the real one lacks, and can choose the wrong order."], "caution": "The crystal's structure or ground state is in some doubt; see the notes after the results.", "values": {"band_gap_eV": 0.0}, "structure": {"cell": {"a": 8.954, "b": 11.057, "c": 11.108, "alpha": 84.6, "beta": 83.78, "gamma": 67.06}, "sites": [["Cr", "2i", 0.0019, 0.3677, 0.1284], ["Cr", "2i", 0.0084, 0.8667, 0.6272], ["Ta", "2i", 0.3159, 0.0503, 0.1317], ["Ta", "2i", 0.3254, 0.5485, 0.6224], ["Ta", "2i", 0.3507, 0.7726, 0.3739], ["Ta", "2i", 0.3551, 0.2843, 0.8548], ["Te", "2i", 0.0013, 0.3776, 0.3744], ["Te", "2i", 0.0036, 0.8838, 0.3832], ["Te", "2i", 0.0073, 0.3842, 0.8828], ["Te", "2i", 0.0076, 0.8768, 0.8746], ["Te", "2i", 0.3208, 0.0416, 0.3787], ["Te", "2i", 0.3212, 0.7893, 0.1237], ["Te", "2i", 0.3228, 0.2894, 0.6134], ["Te", "2i", 0.3269, 0.5444, 0.8737], ["Te", "2i", 0.3279, 0.537, 0.3703], ["Te", "2i", 0.333, 0.292, 0.1161], ["Te", "2i", 0.3372, 0.0409, 0.8741], ["Te", "2i", 0.3389, 0.7912, 0.6258]], "relaxed_in": "r²SCAN+rVV10", "starting_structure": "a guess, made by putting other elements into another crystal's structure, and relaxing or resizing it with learned potentials"}, "ground_state": {"method": "r²SCAN+rVV10", "program": "dft", "energy_above_hull_meV_per_atom": 32, "band_gap_eV": 0.0, "band_gap_with_spin_orbit_eV": 0.0, "magnetic_order": "ferrimagnetic", "kind_of_order_is_decided_in_this_method": false}, "notes_on_the_results": {"notes": ["Neither spin has a gap at the Fermi level in HSE06.", "The remaining notes are on the crystal's structure and ground state.", "The crystal's relaxation began in space group C2/m with 9 atoms in the primitive cell, and didn't keep that symmetry.", "The magnetic order is undecided, since the order that was lowest in rougher runs has no final run on this structure.", "The pattern of the opposed spins is in doubt, since the order that was lowest in rougher runs seems to lack a change of structure by which the ground state gained.", "Against the structure on which the magnetic orders were first compared, the lowest one's relaxation shifts atoms by up to 0.27 Å."]}, "run_times": {"this_property": ["HSE06 single point with band energies, 2 runs (36 atoms, 8 k-points, bands at 3 k-points, spin-polarised): 3.2 to 3.4 min each on 32 vCPUs (AMD EPYC).", "PBEsol+U single point, 6 runs (36 atoms, 4 k-points, spin-polarised): 47 to 90 s each on 4 vCPUs (AMD EPYC), summing to 5.9 min.", "PBEsol+U search for the lowest filling of the orbitals, with its SCF unconverged (36 atoms, 4 k-points, spin-polarised, light settings): 7.2 min on 4 vCPUs (AMD EPYC).", "Together these used 4.4 vCPU-hours."]}}